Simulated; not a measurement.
{"formula": "La2Cu2P3", "space_group": "C2/m", "property": "electric field gradients and quadrupole couplings", "method": {"name": "r²SCAN", "program": "dft", "known_error": "In our tests on 74 crystals, 83 quadrupole couplings of various elements lay typically 10% from the measured ones, and within 25% four times in five, though small ones can be far off."}, "notes": ["The gradients are for atoms at rest. Vzz is the tensor's principal value of largest size. A coupling is the size of eQVzz/h, for the isotope's tabulated quadrupole moment Q (Stone, IAEA, INDC(NDS)-0833, 2021). A site's number counts its element's sites in the structure's order."], "caution": "The crystal's structure or ground state is in some doubt; see the notes after the results.", "structure": {"cell": {"a": 15.296, "b": 4.099, "c": 11.359, "beta": 126.9}, "sites": [["La", "4i", 0.1057, 0, 0.4368], ["La", "4i", 0.2389, 0, 0.8428], ["Cu", "4i", 0.084, 0, 0.1416], ["Cu", "4i", 0.4544, 0, 0.1777], ["P", "4i", 0.105, 0, 0.9517], ["P", "4i", 0.3503, 0, 0.7064], ["P", "4i", 0.4308, 0, 0.3794]], "relaxed_in": "r²SCAN", "starting_structure": "a calculated one from the Alexandria database"}, "values": {"sites": {"La1": {"Vzz_1e21_V_per_m2": 1.83, "asymmetry": 0.12, "isotope": "139La", "quadrupole_coupling_size_MHz": 9.13, "highest_NQR_line_MHz": 1.95}, "La2": {"Vzz_1e21_V_per_m2": -5.59, "asymmetry": 0.62, "isotope": "139La", "quadrupole_coupling_size_MHz": 27.8, "highest_NQR_line_MHz": 5.72}, "Cu1": {"Vzz_1e21_V_per_m2": 1.91, "asymmetry": 0.46, "Vzz_axis": "along a", "isotope": "63Cu", "quadrupole_coupling_size_MHz": 10.2, "highest_NQR_line_MHz": 5.25}, "Cu2": {"Vzz_1e21_V_per_m2": 2.9, "asymmetry": 0.4, "Vzz_axis": "at 77° to its shortest bond (to P)", "isotope": "63Cu", "quadrupole_coupling_size_MHz": 15.4, "highest_NQR_line_MHz": 7.92}, "P1": {"Vzz_1e21_V_per_m2": 1.81, "asymmetry": 0.45}, "P2": {"Vzz_1e21_V_per_m2": -2.94, "asymmetry": 0.54}, "P3": {"Vzz_1e21_V_per_m2": 9.38, "asymmetry": 0.29}}}, "ground_state": {"method": "r²SCAN", "program": "dft", "energy_above_hull_meV_per_atom": 19, "magnetic_order": "none"}, "notes_on_the_results": {"notes": ["By Löwdin's projections, Cu1's d orbitals hold 9.72 electrons, and dxy + dx²−y² − (dxz + dyz)/2 − dz² is +0.04, with z along the axis of Vzz; Cu2's d orbitals hold 9.70 electrons, and dxy + dx²−y² − (dxz + dyz)/2 − dz² is −0.03, with z along the axis of Vzz. These counts move charge from anions to cations, so they compare only between sites with like neighbours, and to about 0.03 electron. A positive imbalance makes Vzz more positive, but uneven p orbitals, which aren't counted, often outweigh it.", "At La1, La2, P1, P2 and P3, a coarser mesh of k-points may change the gradient by up to a quarter, or by 0.04 × 10²¹ V/m² where it is small.", "The remaining notes are on the crystal's structure and ground state.", "The ground state's bands, in r²SCAN, touch or overlap only slightly, and that functional can close a real gap."]}, "run_times": {"this_property": ["r²SCAN single point with electric field gradients, 2 runs (14 atoms): 18 s (375 k-points) and 33 s (735 k-points) on 16 vCPUs (AMD EPYC).", "r²SCAN single point (14 atoms, 375 k-points): 24 s on 16 vCPUs (AMD EPYC).", "Together these used 20 vCPU-minutes."]}}